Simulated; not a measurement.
{"material": "WSi₂ on GaP(110)", "family": "semiconductors under one contact", "design": {"semiconductor": "GaP", "face": "(110)", "contact": "WSi2"}, "name": "WSi₂ on GaP(110)", "semiconductor": "GaP", "semiconductor_face": "(110)", "contact": "WSi2", "contact_structure": "MoSi₂ type", "contact_space_group": "I4/mmm", "spin": "none, so any magnetic order is left out", "terminating_element": null, "segregated_element": null, "method": "Periodic cells of alternating semiconductor and contact, each with two interfaces and its own orientation of the contact, which takes the strain. The learned potential PET-MAD chose each cell's endings and arrangement. Our DFT code then relaxed all but the semiconductor's middle in r²SCAN (PAW, 480 eV). A barrier joins r²SCAN's Fermi level to the bulk's HSE06 band edges through the electrostatic potential in that middle, with spin–orbit coupling in the valence edge. It and the interface energy are means of the cell's two interfaces. The interface energy is against the bulk semiconductor and the strained contact, whose strain energy is the learned potential's, at the chemical potentials given, which are in the middle of any range that is left free, and against the pure element for any added atoms. That with no reservoir has each cell at the potentials that favour it least, of those that the two crystals allow. A relaxation has settled once its forces are under 0.12 eV/Å and the next step promises under 0.03 eV, or once they are under 0.35 eV/Å and two steps have gained under 0.03 eV.", "check_against_measurements": {"summary": "The calculated electron barriers were compared with 84 published values, for cleanly laid metals and a few silicides on 16 semiconductors, and their difference between two semiconductors under one contact was 0.42 eV off (root mean square), or 0.38 eV without two partly finished cases. Diamond, SiC, GaN and ZnO were then set aside, as their barriers had been 0.6 to 1.2 eV off in separate checks of changing the contact, and on the other eleven it was 0.30 eV off, against 0.58 eV for predicting none, with barriers that were 0.16 eV too low on average, and nearly 0.4 eV on ZnS, ZnTe and CdTe. The difference between two contacts on one III–V crystal was worse than predicting none, and so was that between two nitrides or other such compounds on Si or Ge. On Ge, counting a later comparison, six of the seven contacts that were calculated under 0.35 eV measure 0.49 to 0.60. The ordered alloys, InAs, GaSb, AlSb, AlP, BP, BAs, BeTe, CdSe, the polar faces of CdS, compound contacts on any of these but Si and Ge, hole barriers, interface energies and the effect of changing the face are unchecked.", "properties": {"electron barrier": {"bar": "missed, with an error in a change of 0.42 eV, against a bar of 0.40 and 1.50 for predicting no change, once two partly finished cases are counted", "least_change_taken_as_resolved": "0.45 eV"}}, "failed": {"a barrier's change between two contacts on one III–V crystal": "an error in a change of 0.22 eV, against a bar of 0.40 and 0.17 for predicting no change", "a barrier's change between two nitrides or other such compounds on Si or Ge": "an error in a change of 0.36 eV, against a bar of 0.40 and 0.26 for predicting no change"}}, "notes": ["every interface is clean and at 0 K; the search lets the outer 3 to 4 Å of each crystal mix, which for a reactive metal can take up most or all of the contact, as that may be only 11 Å thick", "the search is short and can miss the lowest arrangement, and the barriers have no image lowering or band bending", "the k-mesh is shifted to leave out the zone's centre, so states at a band's very edge aren't sampled; a negative barrier means that the Fermi level lies in the band, and its size is rough", "VASP supplied the band edges' small steps from the k-mesh to the true extrema, and the spin–orbit shift"], "electron_barrier_eV": 1.14, "hole_barrier_eV": 1.09, "hse06_band_gap_eV": 2.23, "interface_energy_J_per_m2": 1.72, "interface_energy_with_no_reservoir_J_per_m2": 1.84, "values_are": "means over the cells", "cells_without_a_result": 0, "barrier_standard_error_eV": 0.13, "barrier_standard_error_is": "from the difference between a cell's two interfaces", "chemical_potentials_against_the_elements_eV": {"Ga": -0.53, "P": -0.53, "W": -0.47, "Si": -0.23}, "cells": [{"contact_face": "(001)", "contact_strains_percent": [3.9, -2.0], "area_angstrom2": 63.0, "formula": "Ga45P47Si48W24", "electron_barrier_eV": 1.14, "hole_barrier_eV": 1.09, "interface_energy_J_per_m2": 1.73, "k_mesh": [4, 4, 1], "largest_force_eV_per_angstrom": 0.061, "relaxation_settled": true, "thickest_mixed_layer_angstrom": 0.0, "contact_atoms": 72, "contact_atoms_over_3.6_angstrom_from_the_semiconductors": 54, "structure_from_the_learned_potential": {"lattice_angstrom": [[3.854, 5.45, 0.0], [-7.707, 5.45, 0.0], [-2.277, -0.474, 45.954]], "species": ["Si", "Si", "Si", "Si", "Si", "Si", "W", "W", "W", "W", "W", "W", "Si", "Si", "Si", "Si", "Si", "Si", "P", "P", "P", "Ga", "Ga", "P", "Ga", "Ga", "P", "Ga", "Ga", "P", "P", "P", "P", "P", "Ga", "Ga", "Ga", "Ga", "Ga", "Ga", "P", "P", "P", "Ga", "P", "Ga", "P", "Ga", "P", "Ga", "P", "Ga", "P", "Ga", "P", "Ga", "P", "Ga", "P", "Ga", "P", "Ga", "P", "Ga", "P", "Ga", "P", "Ga", "P", "Ga", "P", "Ga", "P", "Ga", "P", "Ga", "P", "Ga", "P", "Ga", "P", "Ga", "P", "Ga", "P", "P", "P", "P", "Ga", "Ga", "Ga", "Ga", "Ga", "Ga", "P", "P", "P", "P", "P", "Ga", "Ga", "P", "Ga", "Ga", "P", "Ga", "Ga", "P", "P", "P", "Si", "Si", "Si", "Si", "Si", "Si", "W", "W", "W", "W", "W", "W", "Si", "Si", "Si", "Si", "Si", "Si", "Si", "Si", "Si", "Si", "Si", "Si", "W", "W", "W", "W", "W", "W", "Si", "Si", "Si", "Si", "Si", "Si", "Si", "Si", "Si", "Si", "Si", "Si", "W", "W", "W", "W", "W", "W", "Si", "Si", "Si", "Si", "Si", "Si"], "cartesian_positions_angstrom": [[-2.885, 5.956, -18.475], [1.616, 6.864, -18.426], [-5.471, 7.773, -18.432], [-3.538, 10.496, -18.419], [-0.308, 4.133, -18.41], [-0.966, 8.67, -18.338], [-5.164, 5.514, -17.192], [-0.602, 6.392, -17.186], [-0.005, 1.875, -17.176], [-3.271, 8.205, -17.158], [1.929, 4.586, -17.158], [-2.532, 3.696, -17.152], [-2.85, 5.974, -16.032], [-3.514, 10.428, -15.872], [1.608, 6.916, -15.86], [-5.526, 7.744, -15.812], [-0.261, 4.165, -15.771], [-1.568, 7.838, -15.285], [-4.138, 4.263, -15.273], [1.832, 6.637, -13.566], [-5.721, 7.045, -13.548], [-3.75, 10.995, -13.553], [-0.045, 5.156, -13.508], [-1.846, 6.747, -13.317], [-3.908, 5.571, -13.289], [-1.967, 2.646, -11.643], [-3.784, 9.632, -11.602], [-5.712, 8.281, -11.562], [-1.915, 8.215, -11.474], [-0.036, 3.99, -11.502], [-3.836, 4.088, -11.49], [1.904, 6.776, -9.676], [-5.736, 6.85, -9.662], [-1.919, 6.819, -9.588], [-3.818, 10.945, -9.65], [-0.024, 5.417, -9.622], [-3.837, 5.459, -9.574], [-1.931, 2.704, -7.733], [-5.759, 8.193, -7.718], [-1.923, 8.189, -7.676], [-3.838, 9.565, -7.723], [-0.005, 4.066, -7.701], [-3.844, 4.083, -7.678], [-3.849, 5.456, -5.764], [-1.923, 6.811, -5.771], [-7.701, 5.458, -5.779], [-5.773, 6.821, -5.791], [-0.0, 5.444, -5.779], [-1.928, 1.356, -5.792], [-1.927, 8.175, -3.854], [-3.854, 4.088, -3.854], [-5.781, 8.175, -3.854], [-3.854, 9.538, -3.854], [-1.927, 2.725, -3.854], [0.0, 4.088, -3.854], [-3.854, 5.45, -1.927], [-1.927, 6.812, -1.927], [-7.708, 5.45, -1.927], [-5.781, 6.812, -1.927], [0.0, 5.45, -1.927], [-1.927, 1.362, -1.927], [-1.927, 8.175, 0.0], [-3.854, 4.088, 0.0], [-5.781, 8.175, 0.0], [-3.854, 9.538, 0.0], [-1.927, 2.725, 0.0], [0.0, 4.088, 0.0], [-3.854, 5.45, 1.927], [-1.927, 6.812, 1.927], [-7.708, 5.45, 1.927], [-5.781, 6.812, 1.927], [0.0, 5.45, 1.927], [-1.927, 1.362, 1.927], [-1.927, 8.175, 3.854], [-3.854, 4.088, 3.854], [-5.781, 8.175, 3.854], [-3.854, 9.538, 3.854], [-1.927, 2.725, 3.854], [0.0, 4.088, 3.854], [-3.856, 5.452, 5.766], [-1.93, 6.807, 5.77], [-7.708, 5.453, 5.782], [-5.78, 6.817, 5.79], [-0.007, 5.44, 5.782], [-1.935, 1.353, 5.79], [-3.857, 4.074, 7.677], [-0.018, 4.057, 7.699], [-3.851, 9.556, 7.722], [-1.936, 8.18, 7.678], [-5.773, 8.184, 7.719], [-1.944, 2.695, 7.734], [-3.855, 5.445, 9.576], [-0.044, 5.404, 9.623], [-3.837, 10.931, 9.651], [-1.938, 6.807, 9.587], [-5.755, 6.837, 9.661], [1.884, 6.762, 9.676], [-3.86, 4.073, 11.491], [-0.061, 3.974, 11.502], [-1.939, 8.198, 11.478], [-5.738, 8.264, 11.562], [-3.809, 9.614, 11.601], [-1.992, 2.63, 11.643], [-3.936, 5.554, 13.288], [-1.874, 6.728, 13.32], [-0.07, 5.138, 13.507], [-3.778, 10.974, 13.553], [-5.749, 7.026, 13.549], [1.806, 6.617, 13.567], [-4.161, 4.242, 15.268], [-1.595, 7.821, 15.284], [-0.285, 4.14, 15.766], [-5.558, 7.717, 15.81], [1.581, 6.89, 15.858], [-3.541, 10.4, 15.867], [-2.878, 5.951, 16.034], [-2.562, 3.672, 17.154], [1.901, 4.563, 17.162], [-3.299, 8.182, 17.16], [-0.033, 1.851, 17.174], [-0.632, 6.369, 17.183], [-5.19, 5.49, 17.191], [-0.996, 8.646, 18.336], [-0.336, 4.11, 18.406], [-3.566, 10.473, 18.417], [-5.5, 7.749, 18.429], [1.587, 6.842, 18.422], [-2.913, 5.934, 18.475], [-0.66, 6.395, 19.731], [1.898, 4.57, 19.726], [-3.237, 8.211, 19.734], [-2.598, 3.652, 19.728], [-0.027, 1.848, 19.729], [-5.176, 5.465, 19.735], [-2.92, 5.934, 21.036], [-0.35, 4.118, 21.038], [-5.489, 7.752, 21.042], [-0.995, 8.657, 21.019], [1.578, 6.843, 21.036], [-3.566, 10.473, 21.04], [-0.668, 6.387, 22.308], [1.897, 4.571, 22.311], [-3.239, 8.204, 22.318], [-2.596, 3.662, 22.31], [-0.027, 1.847, 22.31], [-5.168, 5.478, 22.308], [-2.917, 5.933, 23.645], [-0.349, 4.117, 23.639], [-5.487, 7.751, 23.642], [-0.991, 8.658, 23.634], [1.58, 6.843, 23.641], [-3.562, 10.475, 23.642], [-5.169, 5.478, 24.919], [-2.599, 3.664, 24.914], [-0.031, 1.849, 24.914], [-3.241, 8.204, 24.936], [-0.67, 6.391, 24.916], [1.893, 4.571, 24.917], [-2.909, 5.943, 26.22], [-0.352, 4.118, 26.222], [-5.486, 7.759, 26.219], [-0.992, 8.65, 26.221], [1.577, 6.846, 26.222], [-3.572, 10.463, 26.216]]}, "structure_relaxed_in_r2scan": {"lattice_angstrom": [[3.854, 5.45, 0.0], [-7.707, 5.45, 0.0], [-2.263, -0.466, 45.952]], "species": ["Si", "Si", "Si", "Si", "Si", "Si", "W", "W", "W", "W", "W", "W", "Si", "Si", "Si", "Si", "Si", "Si", "P", "P", "P", "Ga", "Ga", "P", "Ga", "Ga", "P", "Ga", "Ga", "P", "P", "P", "P", "P", "Ga", "Ga", "Ga", "Ga", "Ga", "Ga", "P", "P", "P", "Ga", "P", "Ga", "P", "Ga", "P", "Ga", "P", "Ga", "P", "Ga", "P", "Ga", "P", "Ga", "P", "Ga", "P", "Ga", "P", "Ga", "P", "Ga", "P", "Ga", "P", "Ga", "P", "Ga", "P", "Ga", "P", "Ga", "P", "Ga", "P", "Ga", "P", "Ga", "P", "Ga", "P", "P", "P", "P", "Ga", "Ga", "Ga", "Ga", "Ga", "Ga", "P", "P", "P", "P", "P", "Ga", "Ga", "P", "Ga", "Ga", "P", "Ga", "Ga", "P", "P", "P", "Si", "Si", "Si", "Si", "Si", "Si", "W", "W", "W", "W", "W", "W", "Si", "Si", "Si", "Si", "Si", "Si", "Si", "Si", "Si", "Si", "Si", "Si", "W", "W", "W", "W", "W", "W", "Si", "Si", "Si", "Si", "Si", "Si", "Si", "Si", "Si", "Si", "Si", "Si", "W", "W", "W", "W", "W", "W", "Si", "Si", "Si", "Si", "Si", "Si"], "cartesian_positions_angstrom": [[-2.898, 5.95, -18.481], [1.598, 6.841, -18.436], [-5.498, 7.763, -18.427], [-3.551, 10.493, -18.42], [-0.314, 4.131, -18.409], [-0.982, 8.659, -18.33], [-5.176, 5.511, -17.179], [-0.618, 6.386, -17.168], [-0.027, 1.868, -17.175], [-3.298, 8.197, -17.128], [1.917, 4.566, -17.163], [-2.524, 3.673, -17.14], [-2.862, 5.96, -16.075], [-3.519, 10.415, -15.864], [1.586, 6.865, -15.861], [-5.581, 7.744, -15.804], [-0.225, 4.156, -15.768], [-1.618, 7.792, -15.285], [-4.122, 4.234, -15.295], [1.825, 6.633, -13.574], [-5.718, 7.043, -13.557], [-3.756, 10.996, -13.559], [-0.054, 5.148, -13.517], [-1.844, 6.743, -13.297], [-3.894, 5.584, -13.312], [-1.978, 2.65, -11.654], [-3.788, 9.638, -11.604], [-5.718, 8.286, -11.569], [-1.919, 8.226, -11.473], [-0.043, 3.989, -11.505], [-3.839, 4.1, -11.505], [1.901, 6.784, -9.681], [-5.738, 6.86, -9.666], [-1.917, 6.826, -9.588], [-3.822, 10.951, -9.657], [-0.024, 5.419, -9.628], [-3.839, 5.468, -9.588], [-1.933, 2.705, -7.737], [-5.76, 8.196, -7.721], [-1.926, 8.192, -7.679], [-3.839, 9.574, -7.725], [-0.006, 4.073, -7.702], [-3.845, 4.09, -7.686], [-3.851, 5.456, -5.769], [-1.923, 6.815, -5.77], [-7.703, 5.459, -5.781], [-5.773, 6.826, -5.79], [-0.0, 5.443, -5.781], [-1.929, 1.362, -5.791], [-1.927, 8.175, -3.854], [-3.854, 4.088, -3.854], [-5.781, 8.175, -3.854], [-3.854, 9.538, -3.854], [-1.927, 2.725, -3.854], [0.0, 4.088, -3.854], [-3.854, 5.45, -1.927], [-1.927, 6.812, -1.927], [-7.708, 5.45, -1.927], [-5.781, 6.812, -1.927], [0.0, 5.45, -1.927], [-1.927, 1.362, -1.927], [-1.927, 8.175, 0.0], [-3.854, 4.088, 0.0], [-5.781, 8.175, 0.0], [-3.854, 9.538, 0.0], [-1.927, 2.725, 0.0], [0.0, 4.088, 0.0], [-3.854, 5.45, 1.927], [-1.927, 6.812, 1.927], [-7.708, 5.45, 1.927], [-5.781, 6.812, 1.927], [0.0, 5.45, 1.927], [-1.927, 1.362, 1.927], [-1.927, 8.175, 3.854], [-3.854, 4.088, 3.854], [-5.781, 8.175, 3.854], [-3.854, 9.538, 3.854], [-1.927, 2.725, 3.854], [0.0, 4.088, 3.854], [-3.856, 5.453, 5.77], [-1.928, 6.812, 5.769], [-7.708, 5.456, 5.782], [-5.778, 6.823, 5.79], [-0.006, 5.44, 5.782], [-1.934, 1.359, 5.79], [-3.854, 4.085, 7.686], [-0.015, 4.067, 7.701], [-3.848, 9.569, 7.724], [-1.935, 8.187, 7.679], [-5.769, 8.19, 7.722], [-1.942, 2.7, 7.737], [-3.851, 5.46, 9.589], [-0.036, 5.412, 9.628], [-3.833, 10.944, 9.658], [-1.929, 6.818, 9.587], [-5.75, 6.852, 9.667], [1.889, 6.777, 9.681], [-3.853, 4.09, 11.505], [-0.057, 3.98, 11.504], [-1.933, 8.215, 11.474], [-5.732, 8.277, 11.571], [-3.801, 9.628, 11.604], [-1.992, 2.64, 11.654], [-3.911, 5.572, 13.312], [-1.86, 6.731, 13.298], [-0.069, 5.137, 13.517], [-3.771, 10.984, 13.56], [-5.734, 7.032, 13.559], [1.81, 6.621, 13.572], [-4.142, 4.226, 15.295], [-1.636, 7.781, 15.286], [-0.241, 4.142, 15.766], [-5.602, 7.732, 15.807], [1.571, 6.856, 15.859], [-3.533, 10.404, 15.865], [-2.88, 5.95, 16.076], [-2.54, 3.661, 17.135], [1.899, 4.552, 17.161], [-3.311, 8.187, 17.135], [-0.045, 1.858, 17.177], [-0.634, 6.372, 17.166], [-5.193, 5.499, 17.182], [-0.998, 8.645, 18.331], [-0.329, 4.119, 18.41], [-3.569, 10.48, 18.421], [-5.514, 7.751, 18.428], [1.581, 6.829, 18.434], [-2.915, 5.936, 18.481], [-0.663, 6.4, 19.744], [1.894, 4.566, 19.74], [-3.24, 8.21, 19.741], [-2.603, 3.65, 19.738], [-0.032, 1.848, 19.743], [-5.18, 5.465, 19.747], [-2.923, 5.929, 21.034], [-0.352, 4.113, 21.026], [-5.488, 7.752, 21.035], [-0.997, 8.656, 21.012], [1.581, 6.839, 21.031], [-3.572, 10.469, 21.035], [-0.669, 6.384, 22.304], [1.893, 4.568, 22.312], [-3.243, 8.204, 22.313], [-2.6, 3.658, 22.305], [-0.03, 1.845, 22.31], [-5.172, 5.476, 22.305], [-2.919, 5.928, 23.647], [-0.355, 4.114, 23.64], [-5.492, 7.751, 23.648], [-0.994, 8.656, 23.64], [1.578, 6.842, 23.643], [-3.566, 10.474, 23.647], [-5.169, 5.474, 24.92], [-2.601, 3.66, 24.922], [-0.029, 1.848, 24.924], [-3.242, 8.201, 24.94], [-0.667, 6.387, 24.914], [1.887, 4.567, 24.924], [-2.912, 5.945, 26.208], [-0.354, 4.11, 26.211], [-5.488, 7.756, 26.213], [-0.996, 8.647, 26.213], [1.575, 6.843, 26.211], [-3.574, 10.461, 26.207]]}}, {"contact_face": "(101)", "contact_strains_percent": [4.8, -1.5], "area_angstrom2": 84.0, "formula": "Ga54P56Si60W30", "electron_barrier_eV": 1.14, "hole_barrier_eV": 1.1, "interface_energy_J_per_m2": 1.71, "rough_electron_barriers_at_the_semiconductors_upper_and_lower_faces_from_the_field_in_its_middle_eV": [0.88, 1.39], "k_mesh": [4, 2, 1], "largest_force_eV_per_angstrom": 0.086, "relaxation_settled": true, "thickest_mixed_layer_angstrom": 0.0, "contact_atoms": 90, "contact_atoms_over_3.6_angstrom_from_the_semiconductors": 64, "structure_from_the_learned_potential": {"lattice_angstrom": [[3.854, 5.45, 0.0], [-11.561, 5.45, 0.0], [0.341, 1.881, 41.733]], "species": ["Si", "Si", "Si", "Si", "Si", "Si", "Si", "Si", "Si", "Si", "Si", "Si", "W", "W", "W", "W", "W", "W", "Si", "Si", "Si", "Si", "Si", "Si", "P", "P", "P", "P", "Ga", "Ga", "Ga", "Ga", "P", "Ga", "P", "Ga", "P", "P", "Ga", "P", "P", "P", "Ga", "P", "Ga", "Ga", "Ga", "Ga", "Ga", "Ga", "Ga", "P", "P", "P", "P", "Ga", "P", "Ga", "P", "Ga", "P", "Ga", "P", "Ga", "P", "Ga", "P", "Ga", "P", "Ga", "P", "Ga", "P", "Ga", "P", "Ga", "P", "Ga", "P", "Ga", "P", "Ga", "P", "Ga", "P", "Ga", "P", "Ga", "P", "Ga", "P", "Ga", "P", "Ga", "P", "Ga", "P", "Ga", "P", "Ga", "P", "Ga", "P", "Ga", "P", "Ga", "P", "Ga", "P", "Ga", "P", "P", "P", "P", "P", "Ga", "Ga", "Ga", "Ga", "Ga", "Ga", "P", "P", "Ga", "P", "P", "Ga", "Ga", "P", "P", "Ga", "P", "Ga", "P", "Si", "Si", "Si", "Si", "Si", "Si", "W", "W", "W", "W", "W", "W", "Si", "Si", "Si", "Si", "Si", "Si", "Si", "Si", "Si", "Si", "Si", "Si", "W", "W", "W", "W", "W", "W", "Si", "Si", "Si", "Si", "Si", "Si", "Si", "Si", "Si", "Si", "Si", "Si", "W", "W", "W", "W", "W", "W", "Si", "Si", "Si", "Si", "Si", "Si", "Si", "Si", "Si", "Si", "Si", "Si", "W", "W", "W", "W", "W", "W"], "cartesian_positions_angstrom": [[-7.828, 8.01, -17.958], [-9.754, 5.272, -17.955], [-0.786, 3.457, -17.957], [1.154, 6.188, -17.939], [-3.336, 7.097, -17.918], [-5.274, 4.364, -17.902], [-2.776, 4.736, -17.006], [1.693, 3.821, -17.004], [-0.205, 1.143, -16.975], [-0.857, 7.476, -16.945], [-7.26, 5.68, -16.945], [-5.335, 8.369, -16.922], [-9.298, 6.98, -16.087], [-7.369, 9.716, -16.066], [-0.308, 5.129, -16.068], [-2.246, 2.403, -16.022], [-2.892, 8.793, -16.022], [-4.769, 6.043, -15.965], [-8.872, 4.697, -15.178], [2.116, 5.507, -15.165], [-2.391, 6.394, -15.129], [0.093, 2.879, -15.129], [-7.015, 7.464, -15.115], [-4.246, 3.716, -15.063], [-1.835, 8.075, -13.715], [-10.165, 7.206, -13.715], [-5.755, 6.492, -13.593], [-2.26, 1.622, -13.586], [-7.345, 10.538, -13.602], [-0.129, 5.463, -13.525], [-7.193, 4.631, -13.457], [-9.669, 8.295, -11.659], [-3.786, 4.31, -11.644], [-5.742, 7.942, -11.593], [-7.621, 9.441, -11.579], [-1.975, 2.839, -11.526], [-0.047, 4.202, -11.531], [-7.771, 3.952, -11.343], [-5.64, 2.97, -11.269], [-9.664, 6.874, -9.725], [-1.887, 1.365, -9.67], [-5.785, 6.721, -9.599], [-7.678, 10.89, -9.676], [-1.886, 6.825, -9.57], [-3.794, 5.424, -9.617], [0.028, 5.5, -9.582], [-7.776, 5.479, -9.572], [-9.635, 8.188, -7.739], [-1.905, 2.716, -7.711], [-5.788, 8.159, -7.714], [-1.911, 8.211, -7.672], [-7.699, 9.542, -7.733], [0.011, 4.095, -7.697], [-7.73, 4.087, -7.676], [-3.82, 4.088, -7.677], [-7.715, 5.457, -5.764], [-5.785, 6.807, -5.782], [-3.845, 5.458, -5.768], [-1.922, 6.817, -5.772], [0.009, -0.002, -5.786], [-9.633, 6.824, -5.803], [0.006, 5.458, -5.77], [-1.914, 1.356, -5.784], [-5.781, 8.175, -3.854], [-7.708, 4.088, -3.854], [-5.781, 2.725, -3.854], [-3.854, 4.088, -3.854], [1.927, 2.725, -3.854], [-7.708, 9.538, -3.854], [-1.927, 2.725, -3.854], [0.0, 4.088, -3.854], [-7.708, 5.45, -1.927], [-5.781, 6.812, -1.927], [-3.854, 5.45, -1.927], [-1.927, 6.812, -1.927], [0.0, 0.0, -1.927], [-9.634, 6.812, -1.927], [0.0, 5.45, -1.927], [-1.927, 1.362, -1.927], [-5.781, 8.175, 0.0], [-7.708, 4.088, 0.0], [-1.927, 8.175, 0.0], [-3.854, 4.088, 0.0], [1.927, 2.725, 0.0], [-7.708, 9.538, 0.0], [-1.927, 2.725, 0.0], [0.0, 4.088, 0.0], [-7.708, 5.45, 1.927], [-5.781, 6.812, 1.927], [-3.854, 5.45, 1.927], [-1.927, 6.812, 1.927], [0.0, 0.0, 1.927], [-9.634, 6.812, 1.927], [0.0, 5.45, 1.927], [-1.927, 1.362, 1.927], [-5.781, 8.175, 3.854], [-7.708, 4.088, 3.854], [-5.781, 2.725, 3.854], [-3.854, 4.088, 3.854], [1.927, 2.725, 3.854], [-7.708, 9.538, 3.854], [-1.927, 2.725, 3.854], [0.0, 4.088, 3.854], [-7.739, 5.445, 5.78], [-5.807, 6.795, 5.772], [-3.867, 5.457, 5.756], [-1.928, 6.794, 5.779], [0.012, -0.023, 5.797], [-9.645, 6.82, 5.795], [0.02, 5.448, 5.777], [-1.902, 1.348, 5.753], [-3.855, 4.026, 7.634], [-7.775, 4.056, 7.7], [0.041, 4.112, 7.74], [-7.711, 9.539, 7.774], [-1.883, 2.756, 7.615], [-1.996, 8.195, 7.666], [-5.823, 8.132, 7.698], [-9.607, 8.151, 7.744], [-3.846, 5.388, 9.513], [-0.007, 5.693, 9.499], [-5.834, 6.625, 9.533], [-1.877, 1.472, 9.557], [-7.69, 10.96, 9.69], [-2.005, 6.883, 9.616], [-9.559, 6.732, 9.655], [-7.69, 5.202, 9.76], [-1.943, 2.989, 11.334], [-4.088, 3.915, 11.494], [-0.616, 4.927, 11.602], [-5.328, 7.434, 11.614], [-3.675, 9.123, 11.664], [-9.453, 7.936, 11.652], [-7.911, 9.75, 11.692], [-1.876, 7.738, 11.826], [-3.859, 5.62, 13.082], [0.848, 4.524, 13.144], [-6.36, 9.2, 13.219], [-8.236, 6.496, 13.252], [-1.077, 1.887, 13.232], [-1.418, 6.015, 13.808], [-3.227, 3.285, 13.983], [3.105, 5.059, 14.073], [-7.883, 4.217, 14.078], [-5.881, 6.898, 14.086], [1.23, 2.328, 14.14], [-5.362, 4.509, 14.84], [1.065, 6.397, 14.871], [-0.848, 3.697, 14.915], [-3.362, 7.349, 14.904], [-9.824, 5.473, 15.017], [-7.891, 8.19, 15.039], [-0.908, 7.698, 15.79], [-2.861, 4.968, 15.848], [1.638, 4.05, 15.964], [-0.29, 1.327, 15.97], [-5.411, 8.571, 15.965], [-7.324, 5.859, 15.975], [-7.461, 9.882, 16.965], [-4.868, 6.242, 16.925], [-0.402, 5.36, 16.887], [-9.378, 7.161, 16.997], [-6.807, 3.521, 16.918], [-2.318, 2.622, 16.938], [2.062, 5.744, 17.904], [-6.914, 7.545, 17.925], [-2.417, 6.642, 17.86], [0.136, 3.018, 17.909], [-8.844, 4.823, 17.925], [-4.348, 3.909, 17.865], [0.07, 7.038, 18.849], [-8.922, 8.85, 18.891], [-4.411, 7.932, 18.867], [-1.86, 4.309, 18.852], [-10.849, 6.126, 18.889], [-6.335, 5.209, 18.87], [-6.455, 9.235, 19.872], [-3.886, 5.604, 19.851], [0.599, 4.702, 19.852], [-8.38, 6.509, 19.872], [-1.962, 8.327, 19.846], [-1.323, 1.971, 19.865], [3.07, 5.087, 20.85], [-5.918, 6.897, 20.852], [-1.432, 5.993, 20.832], [1.14, 2.359, 20.847], [-7.844, 4.173, 20.851], [-3.359, 3.268, 20.83], [1.068, 6.386, 21.81], [-7.914, 8.193, 21.82], [-3.423, 7.286, 21.816], [-0.863, 3.658, 21.81], [-9.838, 5.471, 21.823], [-5.352, 4.566, 21.815], [-5.45, 8.58, 22.803], [-2.903, 4.951, 22.781], [1.6, 4.045, 22.769], [-7.385, 5.858, 22.781], [-0.973, 7.683, 22.775], [-0.326, 1.324, 22.78]]}, "structure_relaxed_in_r2scan": {"lattice_angstrom": [[3.854, 5.45, 0.0], [-11.561, 5.45, 0.0], [0.322, 1.899, 41.765]], "species": ["Si", "Si", "Si", "Si", "Si", "Si", "Si", "Si", "Si", "Si", "Si", "Si", "W", "W", "W", "W", "W", "W", "Si", "Si", "Si", "Si", "Si", "Si", "P", "P", "P", "P", "Ga", "Ga", "Ga", "Ga", "P", "Ga", "P", "Ga", "P", "P", "Ga", "P", "P", "P", "Ga", "P", "Ga", "Ga", "Ga", "Ga", "Ga", "Ga", "Ga", "P", "P", "P", "P", "Ga", "P", "Ga", "P", "Ga", "P", "Ga", "P", "Ga", "P", "Ga", "P", "Ga", "P", "Ga", "P", "Ga", "P", "Ga", "P", "Ga", "P", "Ga", "P", "Ga", "P", "Ga", "P", "Ga", "P", "Ga", "P", "Ga", "P", "Ga", "P", "Ga", "P", "Ga", "P", "Ga", "P", "Ga", "P", "Ga", "P", "Ga", "P", "Ga", "P", "Ga", "P", "Ga", "P", "Ga", "P", "P", "P", "P", "P", "Ga", "Ga", "Ga", "Ga", "Ga", "Ga", "P", "P", "Ga", "P", "P", "Ga", "Ga", "P", "P", "Ga", "P", "Ga", "P", "Si", "Si", "Si", "Si", "Si", "Si", "W", "W", "W", "W", "W", "W", "Si", "Si", "Si", "Si", "Si", "Si", "Si", "Si", "Si", "Si", "Si", "Si", "W", "W", "W", "W", "W", "W", "Si", "Si", "Si", "Si", "Si", "Si", "Si", "Si", "Si", "Si", "Si", "Si", "W", "W", "W", "W", "W", "W", "Si", "Si", "Si", "Si", "Si", "Si", "Si", "Si", "Si", "Si", "Si", "Si", "W", "W", "W", "W", "W", "W"], "cartesian_positions_angstrom": [[-7.81, 7.994, -17.964], [-9.738, 5.254, -17.968], [-0.761, 3.442, -17.964], [1.174, 6.181, -17.957], [-3.336, 7.076, -17.933], [-5.257, 4.354, -17.921], [-2.764, 4.718, -17.016], [1.713, 3.803, -17.005], [-0.19, 1.134, -16.983], [-0.85, 7.47, -16.968], [-7.244, 5.669, -16.948], [-5.332, 8.352, -16.919], [-9.294, 6.962, -16.106], [-7.363, 9.713, -16.086], [-0.301, 5.128, -16.092], [-2.243, 2.389, -16.043], [-2.892, 8.789, -16.062], [-4.76, 6.032, -15.988], [-8.866, 4.679, -15.196], [2.102, 5.515, -15.19], [-2.391, 6.379, -15.122], [0.119, 2.865, -15.147], [-7.006, 7.46, -15.112], [-4.233, 3.73, -15.077], [-1.849, 8.11, -13.745], [-10.18, 7.211, -13.711], [-5.745, 6.508, -13.588], [-2.282, 1.625, -13.577], [-7.445, 10.575, -13.607], [-0.132, 5.47, -13.528], [-7.197, 4.663, -13.474], [-9.697, 8.292, -11.655], [-3.794, 4.304, -11.639], [-5.76, 7.967, -11.608], [-7.649, 9.45, -11.582], [-1.983, 2.83, -11.523], [-0.066, 4.202, -11.536], [-7.765, 3.956, -11.35], [-5.644, 2.949, -11.272], [-9.67, 6.874, -9.716], [-1.898, 1.366, -9.664], [-5.786, 6.736, -9.612], [-7.687, 10.889, -9.681], [-1.902, 6.814, -9.564], [-3.811, 5.418, -9.622], [0.017, 5.493, -9.59], [-7.776, 5.488, -9.587], [-9.641, 8.187, -7.74], [-1.912, 2.714, -7.717], [-5.792, 8.161, -7.724], [-1.92, 8.211, -7.678], [-7.704, 9.543, -7.733], [0.004, 4.096, -7.696], [-7.733, 4.094, -7.686], [-3.829, 4.09, -7.678], [-7.718, 5.454, -5.772], [-5.785, 6.811, -5.781], [-3.849, 5.455, -5.772], [-1.927, 6.822, -5.769], [0.003, -0.005, -5.793], [-9.636, 6.824, -5.797], [0.002, 5.456, -5.777], [-1.919, 1.361, -5.78], [-5.781, 8.175, -3.854], [-7.708, 4.088, -3.854], [-5.781, 2.725, -3.854], [-3.854, 4.088, -3.854], [1.927, 2.725, -3.854], [-7.708, 9.538, -3.854], [-1.927, 2.725, -3.854], [0.0, 4.088, -3.854], [-7.708, 5.45, -1.927], [-5.781, 6.812, -1.927], [-3.854, 5.45, -1.927], [-1.927, 6.812, -1.927], [0.0, 0.0, -1.927], [-9.634, 6.812, -1.927], [0.0, 5.45, -1.927], [-1.927, 1.362, -1.927], [-5.781, 8.175, 0.0], [-7.708, 4.088, 0.0], [-1.927, 8.175, 0.0], [-3.854, 4.088, 0.0], [1.927, 2.725, 0.0], [-7.708, 9.538, 0.0], [-1.927, 2.725, 0.0], [0.0, 4.088, 0.0], [-7.708, 5.45, 1.927], [-5.781, 6.812, 1.927], [-3.854, 5.45, 1.927], [-1.927, 6.812, 1.927], [0.0, 0.0, 1.927], [-9.634, 6.812, 1.927], [0.0, 5.45, 1.927], [-1.927, 1.362, 1.927], [-5.781, 8.175, 3.854], [-7.708, 4.088, 3.854], [-5.781, 2.725, 3.854], [-3.854, 4.088, 3.854], [1.927, 2.725, 3.854], [-7.708, 9.538, 3.854], [-1.927, 2.725, 3.854], [0.0, 4.088, 3.854], [-7.729, 5.452, 5.782], [-5.795, 6.807, 5.774], [-3.855, 5.466, 5.759], [-1.915, 6.808, 5.786], [0.02, -0.018, 5.797], [-9.635, 6.827, 5.792], [0.028, 5.448, 5.781], [-1.896, 1.356, 5.758], [-3.837, 4.053, 7.645], [-7.753, 4.081, 7.708], [0.064, 4.105, 7.73], [-7.69, 9.553, 7.767], [-1.873, 2.765, 7.625], [-1.972, 8.221, 7.671], [-5.796, 8.147, 7.706], [-9.578, 8.149, 7.748], [-3.838, 5.414, 9.535], [0.005, 5.672, 9.487], [-5.82, 6.667, 9.55], [-1.868, 1.466, 9.554], [-7.668, 10.969, 9.679], [-1.972, 6.891, 9.598], [-9.544, 6.756, 9.672], [-7.655, 5.215, 9.778], [-1.92, 2.987, 11.331], [-4.059, 3.904, 11.488], [-0.598, 4.915, 11.589], [-5.283, 7.491, 11.628], [-3.606, 9.146, 11.675], [-9.428, 7.991, 11.659], [-7.879, 9.778, 11.68], [-1.828, 7.717, 11.804], [-3.835, 5.626, 13.071], [0.84, 4.541, 13.159], [-6.362, 9.214, 13.217], [-8.264, 6.469, 13.304], [-1.1, 1.866, 13.248], [-1.429, 5.992, 13.794], [-3.233, 3.273, 13.967], [3.103, 5.048, 14.08], [-7.896, 4.191, 14.095], [-5.889, 6.894, 14.062], [1.231, 2.306, 14.146], [-5.367, 4.513, 14.87], [1.039, 6.395, 14.905], [-0.856, 3.685, 14.906], [-3.366, 7.325, 14.927], [-9.85, 5.454, 15.03], [-7.904, 8.192, 15.031], [-0.934, 7.672, 15.789], [-2.869, 4.936, 15.866], [1.625, 4.05, 15.971], [-0.317, 1.311, 15.974], [-5.445, 8.562, 15.96], [-7.367, 5.837, 15.969], [-7.485, 9.87, 16.974], [-4.892, 6.231, 16.894], [-0.425, 5.345, 16.885], [-9.4, 7.152, 16.993], [-6.82, 3.504, 16.917], [-2.346, 2.603, 16.936], [2.04, 5.74, 17.926], [-6.928, 7.544, 17.932], [-2.434, 6.634, 17.88], [0.112, 3.018, 17.916], [-8.863, 4.821, 17.933], [-4.367, 3.906, 17.87], [0.052, 7.025, 18.856], [-8.939, 8.848, 18.904], [-4.433, 7.92, 18.867], [-1.875, 4.296, 18.857], [-10.871, 6.115, 18.897], [-6.35, 5.204, 18.869], [-6.461, 9.228, 19.875], [-3.898, 5.598, 19.846], [0.589, 4.695, 19.862], [-8.386, 6.505, 19.874], [-1.974, 8.322, 19.848], [-1.334, 1.968, 19.876], [3.062, 5.089, 20.871], [-5.917, 6.898, 20.87], [-1.441, 5.991, 20.852], [1.133, 2.357, 20.867], [-7.85, 4.168, 20.865], [-3.367, 3.267, 20.848], [1.064, 6.378, 21.831], [-7.914, 8.191, 21.836], [-3.432, 7.277, 21.826], [-0.862, 3.651, 21.826], [-9.847, 5.459, 21.843], [-5.355, 4.56, 21.822], [-5.45, 8.578, 22.81], [-2.908, 4.953, 22.796], [1.604, 4.047, 22.784], [-7.392, 5.856, 22.782], [-0.973, 7.686, 22.792], [-0.324, 1.328, 22.797]]}}], "notes_on_the_results": {"notes": ["the search could add or remove atoms at the chemical potentials given, as if from a reservoir, and the interface energy includes what that gained; had the two crystals been their only source, with pure elements left over, the same cells would give 1.84 J/m², or less if those elements reacted in turn"]}, "run_times": ["structure search with the learned potential PET-MAD, 7 runs (164 to 210 atoms): 826 to 1,320 s each on 16 vCPUs (AMD EPYC).", "r²SCAN relaxation in our DFT code, 2 runs (164 to 200 atoms): 203 to 275 s each on 16 vCPUs (AMD EPYC).", "r²SCAN single point in our DFT code (164 atoms): 977 s on 16 vCPUs (AMD EPYC).", "r²SCAN single point in our DFT code (200 atoms): 226 s on 16 vCPUs (AMD EPYC)."]}